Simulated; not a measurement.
{"formula": "Mg3Cu2Ga3", "space_group": "Cmcm", "property": "electric field gradients and quadrupole couplings", "method": {"name": "r²SCAN", "program": "dft", "known_error": "In our tests on 74 crystals, 83 quadrupole couplings of various elements lay typically 10% from the measured ones, and within 25% four times in five, though small ones can be far off."}, "notes": ["The gradients are for atoms at rest. Vzz is the tensor's principal value of largest size. A coupling is the size of eQVzz/h, for the isotope's tabulated quadrupole moment Q (Stone, IAEA, INDC(NDS)-0833, 2021). A site's number counts its element's sites in the structure's order."], "caution": "Some of these results are doubtful; see the notes after them.", "values": {"sites": {"Mg1": {"Vzz_1e21_V_per_m2": 0.42, "asymmetry": 0.88, "isotope": "25Mg", "quadrupole_coupling_size_MHz": 2.03, "highest_NQR_line_MHz": 0.546}, "Mg2": {"Vzz_1e21_V_per_m2": 0.67, "asymmetry": 0.69, "isotope": "25Mg", "quadrupole_coupling_size_MHz": 3.23, "highest_NQR_line_MHz": 0.901}, "Cu": {"Vzz_1e21_V_per_m2": 2.23, "asymmetry": 0.29, "Vzz_axis": "towards a neighbouring Ga", "isotope": "63Cu", "quadrupole_coupling_size_MHz": 11.9, "highest_NQR_line_MHz": 6.02}, "Ga1": {"Vzz_1e21_V_per_m2": 3.92, "asymmetry": 0.05, "isotope": "69Ga", "quadrupole_coupling_size_MHz": 16.2, "highest_NQR_line_MHz": 8.12}, "Ga2": {"Vzz_1e21_V_per_m2": 4.98, "asymmetry": 0.98, "isotope": "69Ga", "quadrupole_coupling_size_MHz": 20.6, "highest_NQR_line_MHz": 11.8}}}, "structure": {"cell": {"a": 4.143, "b": 9.69, "c": 13.525}, "sites": [["Mg", "4c", 0, 0.1463, 0.25], ["Mg", "8f", 0, 0.4228, 0.1124], ["Cu", "8f", 0, 0.2888, 0.6053], ["Ga", "4c", 0, 0.8574, 0.25], ["Ga", "8f", 0, 0.1232, 0.0392]], "relaxed_in": "r²SCAN", "starting_structure": "a calculated one from the Alexandria database"}, "ground_state": {"method": "r²SCAN", "program": "dft", "energy_above_hull_meV_per_atom": 45, "magnetic_order": "none"}, "notes_on_the_results": {"notes": ["By Löwdin's projections, Cu's d orbitals hold 9.74 electrons, and dxy + dx²−y² − (dxz + dyz)/2 − dz² is −0.02, with z along the axis of Vzz. These counts move charge from anions to cations, so they compare only between sites with like neighbours, and to about 0.03 electron. A positive imbalance makes Vzz more positive, but uneven p orbitals, which aren't counted, often outweigh it.", "At Mg1, Mg2, Ga1 and Ga2, a coarser mesh of k-points may change the gradient by up to a quarter, or by 0.04 × 10²¹ V/m² where it is small.", "Where the asymmetry is near 1, Vzz's sign and axis say little."]}, "run_times": {"this_property": ["r²SCAN single point with electric field gradients, 2 runs (16 atoms): 17 s (768 k-points) and 26 s (384 k-points) on 16 vCPUs (AMD EPYC).", "r²SCAN single point (16 atoms, 384 k-points): 25 s on 16 vCPUs (AMD EPYC).", "Together these used 18 vCPU-minutes."]}}